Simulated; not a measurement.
{"formula": "Mg2WB6", "space_group": "P6/mmm", "property": "relaxed structure and formation energy", "method": {"name": "r²SCAN", "program": "dft", "known_error": "On alloys and other crystals with few anions or none in our tests, it missed measured formation enthalpies by 0.05 eV per atom and volumes by 1.5% on average. Its competing phases and elements may have used one too. Put on one zero, their energies agreed within 0.13 meV per atom in nine of ten, but about one magnetic run in fifty ended in another state."}, "notes": ["A learned potential took the relaxation's first steps, and DFT finished it. No distortion of lower symmetry was looked for, except any that an order of spins or orbitals brings, so the crystal may be unstable against one.", "The values with spin–orbit coupling rest on a further run, with no atom moved. All the others leave it out.", "The hull is built from a list of measured and predicted phases of these elements, in the same method. Most of those were relaxed by a learned potential and then loosely by DFT, which in a few left the potential's cell as it was.", "In our tests the cohesive energies of 22 transition metals missed by 0.4 eV per atom on average, and a compound carries its elements' errors in proportion.", "The states at the Fermi level are averaged over about 0.1 eV.", "The formation energy is relative to hcp Mg, bcc W and α-rhombohedral B.", "Our list of phases has no other structure of this formula, so none was compared."], "structure": {"cell": {"a": 5.294, "c": 3.316}, "sites": [["Mg", "2c", "1/3", "2/3", 0], ["W", "1a", 0, 0, 0], ["B", "6k", 0.3291, 0, 0.5]], "relaxed_in": "r²SCAN", "before_relaxation": {"source": "a guess, made by putting other elements into another crystal's structure, and relaxing or resizing it with learned potentials", "space_group": "P6/mmm", "cell": {"a": 5.274, "c": 3.32}, "sites": [["Mg", "2c", "1/3", "2/3", 0], ["W", "1a", 0, 0, 0], ["B", "6k", 0.3301, 0, 0.5]]}}, "values": {"formation_energy_eV_per_atom": -0.286, "energy_above_hull_meV_per_atom": 0, "cohesive_energy_eV_per_atom": 5.68, "band_gap_eV": 0.0, "states_at_fermi_level_per_eV_per_atom": 0.16, "unenhanced_sommerfeld_coefficient_mJ_per_K2_per_mol_of_atoms": 0.37, "density_g_per_cm3": 6.13, "volume_Å3_per_atom": 8.94, "magnetic_order": "none", "formation_energy_with_spin_orbit_eV_per_atom": -0.278, "band_gap_with_spin_orbit_eV": 0.0, "states_at_fermi_level_with_spin_orbit_per_eV_per_atom": 0.15, "dimensions_of_bonding": 3, "is_polar": false, "nearest_neighbours_Å": {"B–B": 1.74, "W–B": 2.41, "Mg–B": 2.43}, "neighbours": {"Mg": "12 B at 2.43 Å", "W": "12 B at 2.41 Å", "B": "3 B (2 at 1.74 and 1 at 1.81 Å), 2 W at 2.41 Å and 4 Mg at 2.43 Å"}, "shortest_distances_of_other_pairs_Å": {"Mg–Mg": 3.06, "Mg–W": 3.06, "W–W": 3.32}, "lowest_mixture_of_other_formulas": [{"formula": "MgWB4", "space_group": "Immm", "share_of_atoms": 0.667, "formation_energy_eV_per_atom": -0.293, "structure_is_from": "OQMD"}, {"formula": "MgB2", "space_group": "P6/mmm", "share_of_atoms": 0.333, "formation_energy_eV_per_atom": -0.182, "structure_is_from": "the Materials Project"}], "energy_above_that_mixture_meV_per_atom": -30}, "notes_on_the_results": {"notes": ["The relaxed crystal is itself among the listed phases, one built by analogy with a form of Mg₂MoB₆.", "No lower state came from starting with parallel or opposed spins."]}, "run_times": {"relaxation_and_ground_state": ["The learned potential PET-MAD, first guess at the structure, which DFT may not use (9 atoms): 10 s on 4 vCPUs (Intel Xeon).", "r²SCAN single point, 9 runs: from 5 s (9 atoms, 588 k-points, light settings) to 12 s (18 atoms, 294 k-points, spin-polarised, light settings) on 4 vCPUs (AMD EPYC), summing to 69 s.", "r²SCAN single point, 2 runs (18 atoms, spin-polarised, light settings): 8 s (288 k-points) and 10 s (264 k-points) on 16 vCPUs (AMD EPYC).", "r²SCAN relaxation (9 atoms, 539 k-points, 8 steps): 12 s on 4 vCPUs (AMD EPYC).", "r²SCAN single point with band energies (9 atoms, 768 k-points, bands at 232 k-points): 9 s on 4 vCPUs (AMD EPYC).", "r²SCAN single point with density of states (9 atoms, 324 k-points, 2,592-point k-mesh for the density of states): 7 s on 4 vCPUs (AMD EPYC).", "r²SCAN+SOC single point with density of states (9 atoms, 324 k-points, 2,592-point k-mesh for the density of states): 8 s on 16 vCPUs (AMD EPYC).", "Together these used 14 vCPU-minutes."]}}